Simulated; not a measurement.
{"formula": "BAs", "space_group": "F-43m", "property": "formation and cohesive energy", "units": {"formation energy": "eV per atom", "cohesive energy": "eV per atom"}, "notes": ["The measured volume is a single paper's, mostly at room temperature, and other papers' can differ from it by 1 or 2%.", "These energies are for 0 K, without zero-point motion, and without spin–orbit coupling unless their method names it.", "The starting structure is a measured one from the Crystallography Open Database, with 2 atoms in the primitive cell.", "A method without structure_from relaxed the crystal itself. Its time sums all of its runs on this crystal, with any search of magnetic orders. A method with structure_from starts from that ground state, whose runs its time leaves out, and so does one with relaxed_again_from, which then relaxes the crystal by its own method. Runs on elements and free atoms, which many crystals share, are mostly left out too. Machines differ, so like runs' times can differ severalfold. K-points are counted before symmetry."], "calculated": {"the local density approximation": [{"method": "LDA", "program": "our DFT code", "notes": ["Its PAW files were made for PBE, and in tests two programs' LDA formation energies typically differed by 0.01 eV per atom, and by 0.02 in oxides."], "values": {"formation energy": -0.042}, "volume_above_measured_percent": -2.8, "vCPU_hours": 0.011, "longest_run": "Our DFT code, LDA relaxation (2 atoms, 7×7×7 k-mesh, 4 steps): 5 s on 4 vCPUs (Intel Xeon)"}], "GGAs": [{"method": "AM05", "program": "VASP 6.6.1", "values": {"formation energy": -0.045}, "volume_above_measured_percent": -0.8}, {"method": "BLYP", "program": "our DFT code", "values": {"formation energy": 0.034}, "volume_above_measured_percent": 6.1, "vCPU_hours": 0.012, "longest_run": "Our DFT code, BLYP relaxation (2 atoms, 7×7×7 k-mesh, 5 steps): 7 s on 4 vCPUs (Intel Xeon)"}, {"method": "PBE", "program": "VASP 6.6.1", "values": {"formation energy": -0.029}, "volume_above_measured_percent": 1.8}, {"method": "PBE", "program": "our DFT code", "values": {"formation energy": -0.027}, "volume_above_measured_percent": 2.0, "vCPU_hours": 0.0067, "longest_run": "Our DFT code, PBE relaxation (2 atoms, 7×7×7 k-mesh, 4 steps): 2 s on 4 vCPUs (Intel Xeon)"}, {"method": "PBEsol", "program": "our DFT code", "values": {"formation energy": -0.039}, "volume_above_measured_percent": -0.6, "vCPU_hours": 0.013, "longest_run": "Our DFT code, PBEsol relaxation (2 atoms, 7×7×7 k-mesh, 4 steps): 5 s on 4 vCPUs (Intel Xeon)"}, {"method": "PBEsol", "program": "VASP 6.6.1", "values": {"formation energy": -0.042}, "volume_above_measured_percent": -0.6}, {"method": "revPBE", "program": "our DFT code", "values": {"formation energy": 0.005}, "volume_above_measured_percent": 3.6, "vCPU_hours": 0.0078, "longest_run": "Our DFT code, revPBE relaxation (2 atoms, 7×7×7 k-mesh, 5 steps): 2 s on 4 vCPUs (Intel Xeon)"}, {"method": "RPBE", "program": "our DFT code", "values": {"formation energy": 0.014}, "volume_above_measured_percent": 4.1, "vCPU_hours": 0.0067, "longest_run": "Our DFT code, RPBE relaxation (2 atoms, 7×7×7 k-mesh, 5 steps): 2 s on 4 vCPUs (Intel Xeon)"}], "GGAs with dispersion forces": [{"method": "BEEF-vdW", "program": "VASP 6.6.1", "values": {"formation energy": -0.004}, "volume_above_measured_percent": 3.0}, {"method": "optB86b-vdW", "program": "VASP 6.6.1", "values": {"formation energy": -0.052}, "volume_above_measured_percent": 1.1}, {"method": "optB88-vdW", "program": "VASP 6.6.1", "values": {"formation energy": -0.043}, "volume_above_measured_percent": 2.2}, {"method": "PBE+D3", "program": "our DFT code", "values": {"formation energy": -0.043}, "volume_above_measured_percent": -0.8, "vCPU_hours": 0.0078, "longest_run": "Our DFT code, PBE+D3 relaxation (2 atoms, 7×7×7 k-mesh, 4 steps): 2 s on 4 vCPUs (Intel Xeon)"}, {"method": "rev-vdW-DF2", "program": "VASP 6.6.1", "values": {"formation energy": -0.036}, "volume_above_measured_percent": 1.1}, {"method": "revPBE+D3", "program": "our DFT code", "values": {"formation energy": -0.057}, "volume_above_measured_percent": -2.1, "vCPU_hours": 0.01, "longest_run": "Our DFT code, revPBE+D3 relaxation (2 atoms, 7×7×7 k-mesh, 5 steps): 2 s on 4 vCPUs (Intel Xeon)"}, {"method": "rVV10", "program": "VASP 6.6.1", "values": {"formation energy": 0.019}, "volume_above_measured_percent": 3.8}, {"method": "vdW-DF-cx", "program": "VASP 6.6.1", "values": {"formation energy": -0.059}, "volume_above_measured_percent": 0.4}, {"method": "vdW-DF2", "program": "VASP 6.6.1", "values": {"formation energy": 0.081}, "volume_above_measured_percent": 8.2}, {"method": "vdW-DF3-opt2", "program": "VASP 6.6.1", "values": {"formation energy": -0.033}, "volume_above_measured_percent": 0.8}], "meta-GGAs": [{"method": "LAK", "program": "VASP 6.6.1", "values": {"formation energy": -0.086}, "volume_above_measured_percent": 3.1}, {"method": "MS2", "program": "VASP 6.6.1", "values": {"formation energy": -0.182}, "volume_above_measured_percent": -1.5}, {"method": "revTPSS", "program": "VASP 6.6.1", "notes": ["In our tests this functional took one or more elements, which it isn't run on, to energies that seem too low by over 0.1 eV per atom. A compound could do the same."], "values": {"formation energy": -0.027}, "volume_above_measured_percent": -0.4}, {"method": "r²SCAN", "program": "our DFT code", "values": {"formation energy": -0.104, "cohesive energy": 4.63}, "volume_above_measured_percent": 0.5, "vCPU_hours": 0.0089, "longest_run": "Our DFT code, r²SCAN single point (2 atoms, 7×7×7 k-mesh, spin-polarised): 2 s on 4 vCPUs (Intel Xeon)", "notes_on_the_results": {"notes": ["Its formation energy is from α-rhombohedral B (space group R-3m) and black As (space group Cmce, not its usual form)."]}}, {"method": "r²SCAN", "program": "VASP 6.6.1", "values": {"formation energy": -0.099, "cohesive energy": 4.61}, "volume_above_measured_percent": 0.6, "notes_on_the_results": {"notes": ["Its formation energy is from α-rhombohedral B (space group R-3m) and black As (space group Cmce, not its usual form)."]}}, {"method": "r²SCAN", "program": "ABINIT 10.8.3", "values": {"formation energy": -0.104}, "volume_above_measured_percent": 0.5, "notes_on_the_results": {"notes": ["Its formation energy is from α-rhombohedral B (space group R-3m) and black As (space group Cmce, not its usual form)."]}}, {"method": "r²SCAN+D3", "program": "our DFT code", "values": {"formation energy": -0.122}, "volume_above_measured_percent": -0.8, "vCPU_hours": 0.01, "longest_run": "Our DFT code, r²SCAN+D3 single point (2 atoms, 7×7×7 k-mesh, spin-polarised): 2 s on 4 vCPUs (Intel Xeon)"}, {"method": "r²SCAN+D4", "program": "our DFT code", "values": {"formation energy": -0.126}, "volume_above_measured_percent": -0.7, "vCPU_hours": 0.0078, "longest_run": "Our DFT code, r²SCAN+D4 single point (2 atoms, 7×7×7 k-mesh, spin-polarised): 2 s on 4 vCPUs (Intel Xeon)"}, {"method": "r²SCAN+rVV10", "program": "our DFT code", "values": {"formation energy": -0.116, "cohesive energy": 4.8}, "volume_above_measured_percent": -0.1, "vCPU_hours": 0.016, "longest_run": "Our DFT code, r²SCAN+rVV10 relaxation (2 atoms, 7×7×7 k-mesh, 4 steps): 4 s on 4 vCPUs (Intel Xeon)"}, {"method": "r²SCAN-L", "program": "VASP 6.6.1", "notes": ["In our tests this functional took one or more elements, which it isn't run on, to energies that seem too low by over 0.1 eV per atom. A compound could do the same."], "values": {"formation energy": -0.068}, "volume_above_measured_percent": 1.5}, {"method": "SCAN", "program": "VASP 6.6.1", "values": {"formation energy": -0.099}, "volume_above_measured_percent": -0.1}], "hybrid functionals": [{"method": "B3LYP", "program": "our DFT code", "values": {"formation energy": -0.043}, "volume_above_measured_percent": 2.9, "vCPU_hours": 0.077, "longest_run": "Our DFT code, B3LYP relaxation (2 atoms, 6×6×6 k-mesh, 4 steps): 11 s on 16 vCPUs (Intel Xeon)"}, {"method": "HSE06", "program": "our DFT code", "values": {"formation energy": -0.108}, "volume_above_measured_percent": -0.3, "vCPU_hours": 0.066, "longest_run": "Our DFT code, HSE06 relaxation (2 atoms, 6×6×6 k-mesh, 4 steps): 8 s on 16 vCPUs (Intel Xeon)"}, {"method": "HSE06", "program": "VASP 6.6.1", "values": {"formation energy": -0.112}, "volume_above_measured_percent": -0.4}, {"method": "HSE06+D3", "program": "our DFT code", "values": {"formation energy": -0.142}, "volume_above_measured_percent": -3.3, "vCPU_hours": 0.089, "longest_run": "Our DFT code, HSE06+D3 relaxation (2 atoms, 6×6×6 k-mesh, 4 steps): 9 s on 16 vCPUs (Intel Xeon)"}, {"method": "HSEsol", "program": "our DFT code", "values": {"formation energy": -0.133}, "volume_above_measured_percent": -1.9, "vCPU_hours": 0.072, "longest_run": "Our DFT code, HSEsol relaxation (2 atoms, 6×6×6 k-mesh, 4 steps): 9 s on 16 vCPUs (Intel Xeon)"}, {"method": "PBE0", "program": "our DFT code", "values": {"formation energy": -0.11}, "volume_above_measured_percent": -0.4, "vCPU_hours": 0.08, "longest_run": "Our DFT code, PBE0 relaxation (2 atoms, 6×6×6 k-mesh, 4 steps): 9 s on 16 vCPUs (Intel Xeon)"}, {"method": "r²SCAN0", "program": "our DFT code", "values": {"formation energy": -0.145}, "volume_above_measured_percent": -1.1, "vCPU_hours": 0.1, "longest_run": "Our DFT code, r²SCAN0 single point with band energies (2 atoms, 8×8×8 k-mesh, bands at 2 k-points): 11 s on 16 vCPUs (Intel Xeon)"}, {"method": "r²SCANh", "program": "our DFT code", "values": {"formation energy": -0.12}, "volume_above_measured_percent": -0.2, "vCPU_hours": 0.068, "longest_run": "Our DFT code, r²SCANh relaxation (2 atoms, 6×6×6 k-mesh, 4 steps): 8 s on 16 vCPUs (Intel Xeon)"}]}, "without_a_value": [{"methods": ["OFR2 in VASP"], "why": "Our set-up doesn't run it."}]}